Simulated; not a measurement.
{"formula": "NdP3O9", "space_group": "C222_1", "property": "band gap under pressure", "method": {"name": "r²SCAN, from cells of slightly less and more volume with the shape and atoms relaxed, at 0 K", "program": "our DFT code", "known_error": "In our tests of r²SCAN on nine mostly stiff crystals without moments, the gap's dE/d ln V was on average 1.0 eV from the measured one and its dE/dP 7 meV per GPa, though a soft crystal's error per GPa can be many times that; none of those tests used our PAW files with 4f in the core."}, "notes": ["With 4f held in the core, the band edges are those of the other electrons, and the real crystal may have a 4f level between them.", "The remaining notes are on the crystal's structure and ground state.", "Nd is calculated as trivalent, with its 4f electrons held in the core, so their moment and levels are left out. Its PAW file is pslibrary's, regenerated with an added f projector that was set by agreement with VASP.", "The gap in r²SCAN is usually too narrow, but the 4f levels that are left out, above all Pr's and Tb's, can really lie inside a wide gap, and make the real one narrower still."], "caution": "The crystal's structure or ground state is in some doubt; see the notes after the results.", "values": {"gap_slope_with_pressure_meV_per_GPa": 44.4, "gap_slope_with_log_volume_eV": -3.3, "least_direct_gap_slope_with_log_volume_eV": -3.28, "hydrostatic_bulk_modulus_GPa": 74.3}, "structure": {"cell": {"a": 8.556, "b": 11.214, "c": 7.319}, "sites": [["Nd", "4a", 0.1235, 0, 0], ["P", "4a", 0.7485, 0, 0], ["P", "8c", 0.01, 0.3254, 0.4535], ["O", "4b", 0, 0.3763, 0.25], ["O", "8c", 0.0202, 0.1957, 0.0404], ["O", "8c", 0.1384, 0.3911, 0.9564], ["O", "8c", 0.1531, 0.02, 0.6677], ["O", "8c", 0.1546, 0.3732, 0.5374]], "relaxed_in": "r²SCAN", "starting_structure": "a measured one from the Crystallography Open Database"}, "ground_state": {"method": "r²SCAN", "program": "our DFT code", "energy_above_hull_meV_per_atom": 0, "band_gap_eV": 6.31, "magnetic_order_without_4f_moments": "none"}, "notes_on_the_results": {"notes": ["With 2% less and more volume (steps of 0.02 in ln V), and the shape and atoms relaxed, the pressure changes by +1.55 and −1.42 GPa, which is a bulk modulus of 74.3 GPa. Each 1% of volume changes a by 0.20%, b by 0.31% and c by 0.48%.", "The r²SCAN gap changes by +65 meV when squeezed and by −67 meV when stretched, so dE/d ln V is −3.30 eV and dE/dP is 44.4 meV per GPa.", "The gap stays direct, so the least direct gap has nearly the same slope.", "The remaining notes are on the crystal's structure and ground state.", "Learned potentials relaxed some other structures of this formula and put them higher, and DFT didn't calculate them, so one may still be lower."]}, "run_times": {"this_property": ["Our DFT code, r²SCAN relaxation in a fixed cell, 6 runs (26 atoms, 128 k-points): from 34 s (4 steps) to 60 s (7 steps) on 16 vCPUs (AMD EPYC), summing to 4.2 min.", "Our DFT code, r²SCAN single point with band energies, 3 runs (26 atoms): from 13 s (36 k-points, bands at 24 k-points) to 16 s (32 k-points, bands at 36 k-points) on 16 vCPUs (AMD EPYC), summing to 43 s.", "Together these used 79 vCPU-minutes."]}}